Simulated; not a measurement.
{"formula": "LaZrIr", "space_group": "P4/nmm", "property": "Bader charges", "method": {"name": "r²SCAN, with Bader's analysis of the density", "program": "our DFT code", "known_error": "In our tests on over 100 crystals, our DFT code's and VASP's mean charges of an element differed by 0.01 e in the median, and by about 0.3 e at most, in perchlorates, where our DFT code's match a calculation with all the electrons."}, "notes": ["A Bader charge is not an oxidation state: in a salt it's usually smaller, and in an alloy it also counts how the atoms share the space.", "Our own script averages the atoms' charges, and gives any maximum of the density on a bond between two like atoms of a non-metal or metalloid to those atoms.", "Electrons between the atoms, as in an electride, count as an atom's unless the density has a maximum there.", "The values leave out spin–orbit coupling."], "values": {"mean_charges_e": {"La": 1.16, "Zr": 1.42, "Ir": -2.59}, "mean_basin_volumes_Å3": {"La": 25.5, "Zr": 15.3, "Ir": 33.8}}, "structure": {"origin_choice": 2, "cell": {"a": 4.721, "c": 6.693}, "sites": [["La", "2c", 0.25, 0.25, 0.3776], ["Zr", "2a", 0.75, 0.25, 0], ["Ir", "2c", 0.25, 0.25, 0.8013]], "relaxed_in": "r²SCAN", "starting_structure": "a calculated one from the Open Quantum Materials Database"}, "ground_state": {"method": "r²SCAN", "program": "our DFT code", "energy_above_hull_meV_per_atom": 0, "magnetic_order": "none"}, "run_times": {"this_property": ["Our DFT code, r²SCAN single point with Bader charges (6 atoms, 576 k-points): 21 s on 4 vCPUs (AMD EPYC)."]}}